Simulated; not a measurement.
{"formula": "BaV10O15", "space_group": "Cmce", "property": "band gap and magnetic moments under pressure", "method": {"name": "r²SCAN+U (U = 1 eV on V), from cells of slightly less and more volume with the shape and atoms relaxed, at 0 K", "program": "dft", "known_error": "In our tests of r²SCAN on nine mostly stiff crystals without moments, the gap's dE/d ln V was on average 1.0 eV from the measured one and its dE/dP 7 meV per GPa, though a soft crystal's error per GPa can be many times that, and those tests say nothing of a magnet's slopes."}, "notes": ["The remaining notes are on the crystal's structure and ground state.", "In our tests on oxides, the gap in r²SCAN with a U missed measured ones by 0.5 eV on average, and was about as often too wide as too narrow.", "r²SCAN+U can choose the wrong magnetic order, or give one to a crystal that really has none."], "caution": "Some of these results are doubtful; see the notes after them.", "values": {"gap_slope_with_pressure_meV_per_GPa": -2.4, "gap_slope_with_log_volume_eV": 0.42, "least_direct_gap_slope_with_log_volume_eV": 0.21, "log_moment_slope_with_log_volume": 0.34, "hydrostatic_bulk_modulus_GPa": 175}, "structure": {"cell": {"a": 11.58, "b": 10.174, "c": 9.547}, "sites": [["Ba", "4a", 0, 0, 0], ["V", "8f", 0, 0.1773, 0.3687], ["V", "16g", 0.1248, 0.0861, 0.6416], ["V", "16g", 0.2442, 0.166, 0.1186], ["O", "4b", 0.5, 0, 0], ["O", "8d", 0.2601, 0, 0], ["O", "8e", 0.25, 0.3223, 0.25], ["O", "8f", 0, 0.1573, 0.7542], ["O", "16g", 0.123, 0.2381, 0.5032], ["O", "16g", 0.1258, 0.0866, 0.2578]], "relaxed_in": "r²SCAN+U (U = 1 eV on V)", "starting_structure": "a measured one from the Crystallography Open Database"}, "ground_state": {"method": "r²SCAN+U", "program": "dft", "energy_above_hull_meV_per_atom": 0, "band_gap_eV": 0.87, "magnetic_order": "antiferromagnetic", "kind_of_order_is_decided_in_this_method": false}, "notes_on_the_results": {"notes": ["With 2% less and more volume (steps of 0.02 in ln V), and the shape and atoms relaxed, in the same magnetic order, the pressure changes by +3.63 and −3.35 GPa, which is a bulk modulus of 175 GPa. Each 1% of volume changes a by 0.33%, b by 0.36% and c by 0.30%.", "The r²SCAN+U gap changes by −12 meV when squeezed and by +5 meV when stretched, so dE/d ln V is 0.42 eV and dE/dP is −2.4 meV per GPa. The two sides differ, so that slope is rough.", "The least direct gap changes by −7 meV when squeezed and by +1 meV when stretched, so its dE/d ln V is 0.21 eV and its dE/dP is −1.2 meV per GPa. The two sides differ, so that slope is rough.", "The integral of the spin density's size, which is 0.82 μB per atom, changes by −0.69% when squeezed and by +0.65% when stretched, so d ln m/d ln V is 0.34.", "A slope of under 1 eV in the volume is within the method's error, so even its sign is unsure.", "The remaining notes are on the crystal's structure and ground state.", "The magnetic order is undecided, since the lowest states are too close to rank with confidence.", "In its magnetic order, a distortion strains the crystal by up to 0.3% and shifts atoms by up to 0.01 Å, which is averaged out in the structure that is given."]}, "run_times": {"this_property": ["r²SCAN+U relaxation in a fixed cell, 7 runs (52 atoms, 72 k-points, spin-polarised): from 3.7 min (2 steps) to 7.7 min (5 steps) on 16 vCPUs (AMD EPYC), summing to 42 min.", "r²SCAN+U single point with band energies, 3 runs (52 atoms, 72 k-points, bands at 41 k-points, spin-polarised): 2.4 to 3.4 min each on 16 vCPUs (AMD EPYC), summing to 8.5 min.", "Together these used 14 vCPU-hours."]}}